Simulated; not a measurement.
{"formula": "Ba8IrPt2In", "space_group": "P2/m", "property": "plasma frequency and Fermi velocity", "method": {"name": "r²SCAN", "program": "The DFT code and BoltzTraP2 26.3.1", "known_error": "In our tests on 28 metals, its plasma frequencies missed the measured ones by 13% in the median and were mostly too high, most of all in the magnets Fe and FeSn, at 1.7 and 2.6 times the measured."}, "notes": ["BoltzTraP2 interpolated the bands from 2107 irreducible k-points. The sums over the Fermi surface are at 300 K, without spin–orbit coupling. The plasma frequency is Drude's, unscreened. All electrons are taken to have one mean free path λ, which isn't calculated. Correlations that make electrons heavier are left out.", "These are the figures of the magnetic order that is given, and can change much with that order."], "caution": "The crystal's structure or ground state is in some doubt; see the notes after the results.", "values": {"plasma_frequency_eV": 1.6, "rms_fermi_velocity_1e5_m_per_s": 2.79, "resistivity_times_mean_free_path_1e-16_ohm_m2": 55.8, "lowest_plasma_frequency_eV": 1.37, "highest_plasma_frequency_eV": 1.82, "resistivity_times_mean_free_path_along_best_axis_1e-16_ohm_m2": 42.5, "resistivity_times_mean_free_path_along_worst_axis_1e-16_ohm_m2": 76.8, "spin_polarisation_of_current_percent": -6}, "structure": {"cell": {"a": 7.549, "b": 9.703, "c": 7.599, "beta": 91.22}, "sites": [["Ba", "2m", 0.2833, 0, 0.6968], ["Ba", "2n", 0.3066, 0.5, 0.6667], ["Ba", "4o", 0.2128, 0.2206, 0.1908], ["Ir", "1a", 0, 0, 0], ["Pt", "2l", 0.5, 0.244, 0.5], ["In", "1b", 0, 0.5, 0]], "relaxed_in": "r²SCAN", "starting_structure": "a calculated one from the Alexandria database"}, "ground_state": {"method": "r²SCAN", "program": "dft", "energy_above_hull_meV_per_atom": 68, "magnetic_order": "ferromagnetic", "kind_of_order_is_decided_in_this_method": false}, "notes_on_the_results": {"notes": ["The plasma frequency is 1.82 eV along b, 1.58 at 16° from [101] and 1.37 at 16° from [10−1], with a root mean square of 1.60.", "The resistivity times λ is 42.5 × 10⁻¹⁶ Ω m² along b, 58.1 at 15° from [101] and 76.8 at 14° from [10−1], with a harmonic mean of 55.8.", "The mean plasma frequency is 1.10 eV for the majority spin and 1.17 eV for the minority spin, which add in squares. In these sums the two spins have 0.25 and 0.33 states per eV and atom, with root-mean-square velocities of 2.92 and 2.70 × 10⁵ m/s. With one relaxation time, the current's spin polarisation is 6%, in favour of the minority spin.", "The remaining notes are on the crystal's structure and ground state.", "The magnetic order is undecided, since no order with opposed spins was tried. DFT often gives a metal weak moments that the real one lacks, so this one's may not be real."]}, "run_times": {"this_property": ["r²SCAN single point with band energies, 12 runs (12 atoms, 160 k-points, spin-polarised): from 1.8 min (bands at 125 k-points) to 4.6 min (bands at 320 k-points) on 16 vCPUs, summing to 35 min.", "BoltzTraP2, band interpolation and Boltzmann transport, 5 runs (12 atoms): from 2 s (11 bands, 292 irreducible k-points) to 26 s (12 bands, 2,107 irreducible k-points) on 4 vCPUs (AMD EPYC), summing to 39 s.", "Together these used 9.5 vCPU-hours."]}}